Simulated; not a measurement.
{"formula": "TiNi4Pt", "space_group": "P6/mmm", "property": "magnetic ordering temperature, exchange couplings and magnons", "method": {"name": "r²SCAN linear response, with a classical Monte Carlo", "program": "The DFT code and UppASD 6.0.2"}, "notes": ["The spins are turned slightly, with all the electrons free to relax, and the energy is mapped on E = −Σ J e·e over pairs of unit vectors, so a positive J favours parallel spins.", "The model leaves out anisotropy, which can hold a collinear order against a small gain.", "The Curie–Weiss temperature is much rougher than an ordering temperature, and can have the wrong sign where couplings compete.", "A coupling's neighbours are the number of such pairs that an atom of its first site has, on average.", "The values leave out spin–orbit coupling."], "caution": "Some of these results are doubtful; see the notes after them.", "structure": {"cell": {"a": 4.055, "c": 5.085}, "sites": [["Ti", "1a", 0, 0, 0], ["Ni", "4h", "1/3", "2/3", 0.2529], ["Pt", "1b", 0, 0, 0.5]], "relaxed_in": "r²SCAN", "starting_structure": "a calculated one from the Alexandria database"}, "values": {"neel_temperature_K": null, "mean_field_temperature_K": null, "curie_weiss_temperature_K": 396, "model_keeps_the_order": false, "magnon_bandwidth_meV": null, "mean_spins_with_what_they_induce_μB": {"Ni": 0.44}, "chief_couplings": [{"pair": "Ni–Ni", "distance_Å": 2.34, "neighbours": 3, "spins": "parallel", "J_meV": 20.5}, {"pair": "Ni–Ni", "distance_Å": 2.51, "neighbours": 1, "spins": "opposed", "J_meV": 0.48}, {"pair": "Ni–Ni", "distance_Å": 2.57, "neighbours": 1, "spins": "opposed", "J_meV": 2.4}, {"pair": "Ni–Ni", "distance_Å": 3.43, "neighbours": 3, "spins": "opposed", "J_meV": -4.8}, {"pair": "Ni–Ni", "distance_Å": 3.48, "neighbours": 3, "spins": "opposed", "J_meV": 0.21}, {"pair": "Ni–Ni", "distance_Å": 4.06, "neighbours": 6, "spins": "parallel", "J_meV": -1.7}, {"pair": "Ni–Ni", "distance_Å": 4.77, "neighbours": 6, "spins": "opposed", "J_meV": 1.7}, {"pair": "Ni–Ni", "distance_Å": 4.8, "neighbours": 6, "spins": "opposed", "J_meV": -0.9}, {"pair": "Ni–Ni", "distance_Å": 5.09, "neighbours": 2, "spins": "parallel", "J_meV": 4.8}, {"pair": "Ni–Ni", "distance_Å": 7.6, "neighbours": 1, "spins": "opposed", "J_meV": 3.3}]}, "ground_state": {"method": "r²SCAN", "program": "dft", "energy_above_hull_meV_per_atom": 100, "magnetic_order": "antiferromagnetic", "kind_of_order_is_decided_in_this_method": false}, "notes_on_the_results": {"notes": ["The state that began with all its spins parallel has moments of quite other sizes, and lies 0.61 meV per spin above this order in r²SCAN, which is far more than in the model. So its spins don't follow the model, and none of these values can be relied on.", "In this calculation it is a metal.", "All of one atom's couplings add up to: Ni +68.4 meV. In such a sum each counts as positive where it favours this order. The model fades them out between 12 and 24 Å, and each sum is of the faded ones, though the chief couplings are given whole. In the model, parallel spins lie 17 meV per spin below this order, with the structure held.", "Cooled in UppASD, the model ends in another collinear order, 17 meV per spin below this order. That gain is 33.2% of the cooled state's energy. In that state the Ni–Ni pairs at 3.43 Å that are opposed in this order have a mean cosine of +1.00, and the Ni–Ni pairs at 4.77 Å that are opposed in this order have a mean cosine of +1.00.", "In a classical Monte Carlo (UppASD) the cooled state orders at 332 K, against 396 K in mean field. Since that state isn't the collinear order that was calculated, neither of its temperatures is given as a value. Couplings from small turns may not hold so far from the calculated order, so they suggest only that turning some spins would lower it. Moments this small change their size as they turn, which the model leaves out, so the temperatures may be wrong by a factor of two or more.", "The response is on a k-mesh of 1,440 points, with a smearing of 0.1 eV.", "A metal's distant couplings converge slowly. In our test on 142 metals of up to 16 atoms, by the force theorem, a k-mesh 1.5 times as fine, with the couplings faded out by 36 Å, changed the mean-field temperature by a median 1%. It changed those stiffnesses and magnon speeds that we would give as values by a median 3%, and one in ten by over 14%, and it reversed the order's stability against small turns in 9 of the metals.", "The remaining notes are on the crystal's structure and ground state.", "The magnetic order is undecided, since the lowest states are too close to rank with confidence. DFT often gives a metal weak moments that the real one lacks, so this one's may not be real."]}, "run_times": {"this_property": ["r²SCAN single point (6 atoms, 294 k-points, spin-polarised, light settings): 11 s on 4 vCPUs (Intel Xeon).", "r²SCAN single point with exchange couplings (6 atoms, 1,440 k-points, spin-polarised): 14 min on 8 vCPUs (Intel Xeon).", "UppASD, classical Heisenberg Monte Carlo temperature scan with the model's ground state (4 spins and 6,402 couplings per cell, supercells of some thousands of spins): 13 min on 4 vCPUs (AMD EPYC).", "Together these used 2.7 vCPU-hours."]}}